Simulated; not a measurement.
{"formula": "NiRh4CuIn2", "space_group": "P4/mmm", "property": "electric field gradients and quadrupole couplings", "method": {"name": "r²SCAN", "program": "our DFT code", "known_error": "In our tests on 74 crystals, none a known magnet or with a U, 83 quadrupole couplings lay typically 10% from the measured ones, but small ones can be far off, and in four salts with nearly degenerate d orbitals Fe's Mössbauer splittings were mostly 1.6 to 3 times too large."}, "notes": ["The gradients are for atoms at rest. Vzz is the tensor's principal value of largest size. A coupling is the size of eQVzz/h, for the isotope's tabulated quadrupole moment Q (Stone, IAEA, INDC(NDS)-0833, 2021). A site's number counts its element's sites in the structure's order.", "Spin–orbit coupling is left out, which can move the gradients at and beside In. In our tests it moved some heavy elements' by next to nothing, and Bi's in Bi₂Se₃ by over half.", "The gradient at Ni is less sure than the known error says. In our repeats of gradients over 0.3 × 10²¹ V/m² that passed our other checks, our DFT code's and VASP's sizes differed by over a quarter at 17 of 48 sites of Ni and 12 of 44 of Ir, against 4% of all others.", "The gradients are those of the magnetic state, whose order, uneven filling of the orbitals or slight distortion can give a site a gradient or an asymmetry that the structure's symmetry forbids. Where it makes a site's atoms differ, the largest is given. An NQR line leaves out the hyperfine field of that order, which would split it.", "The remaining notes are on the crystal's structure and ground state.", "r²SCAN can give a metal moments that are too large, or that the real one lacks, and can choose the wrong order."], "caution": "Some of these results are doubtful; see the notes after them.", "values": {"sites": {"Ni": {"Vzz_1e21_V_per_m2": 1.68, "asymmetry": 0.0, "isotope": "61Ni", "quadrupole_coupling_size_MHz": 6.6, "highest_NQR_line_MHz": 3.3}, "Rh": {"Vzz_1e21_V_per_m2": 1.91, "asymmetry": 0.84}, "Cu": {"Vzz_1e21_V_per_m2": 0.28, "asymmetry": 0.0, "Vzz_axis": "along c", "isotope": "63Cu", "quadrupole_coupling_size_MHz": 1.48, "highest_NQR_line_MHz": 0.74}, "In1": {"Vzz_1e21_V_per_m2": -0.05, "asymmetry": 0.0, "isotope": "115In", "quadrupole_coupling_size_MHz": 0.869, "highest_NQR_line_MHz": 0.145}, "In2": {"Vzz_1e21_V_per_m2": -0.06, "asymmetry": 0.0, "isotope": "115In", "quadrupole_coupling_size_MHz": 1.04, "highest_NQR_line_MHz": 0.173}}}, "structure": {"cell": {"a": 4.346, "c": 6.181}, "sites": [["Ni", "1a", 0, 0, 0], ["Rh", "4i", 0, 0.5, 0.247], ["Cu", "1d", 0.5, 0.5, 0.5], ["In", "1b", 0, 0, 0.5], ["In", "1c", 0.5, 0.5, 0]], "relaxed_in": "r²SCAN", "starting_structure": "a calculated one from the Open Quantum Materials Database"}, "ground_state": {"method": "r²SCAN", "program": "our DFT code", "energy_above_hull_meV_per_atom": 58, "magnetic_order": "ferromagnetic"}, "notes_on_the_results": {"notes": ["At Cu, a coarser mesh of k-points changes the gradient by 15%.", "By Löwdin's projections, Cu's d orbitals hold 9.72 electrons, and dxy + dx²−y² − (dxz + dyz)/2 − dz² is +0.01, with z along the axis of Vzz. These counts move charge from anions to cations, so they compare only between sites with like neighbours, and to about 0.03 electron. A positive imbalance makes Vzz more positive, but uneven p orbitals, which aren't counted, often outweigh it.", "At Ni, Rh, In1 and In2, a coarser mesh of k-points may change the gradient by up to a quarter, or by 0.04 × 10²¹ V/m² where it is small.", "Where the asymmetry is near 1, Vzz's sign and axis say little."]}, "run_times": {"this_property": ["Our DFT code, r²SCAN single point with electric field gradients, 2 runs (8 atoms, spin-polarised): 33 s (1,694 k-points) and 74 s (3,388 k-points) on 16 vCPUs (AMD EPYC).", "Our DFT code, r²SCAN single point (8 atoms, 720 k-points, spin-polarised): 74 s on 4 vCPUs (AMD EPYC).", "Together these used 33 vCPU-minutes."]}}